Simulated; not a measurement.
{"formula": "GdGa6", "space_group": "P4/nbm", "property": "vacancy", "of": {"defect": "Gd vacancy", "charge": 0}, "method": {"name": "r²SCAN supercell, relaxed in a fixed cell", "program": "dft", "known_error": "In 25 pure metals the vacancy's energy was 0.3 eV from the measured one on average and up to 1.1 eV off; no alloy or metallic compound was checked, and of magnetic compounds only two oxides, whose O vacancies were 0.3 and 0.9 eV too high."}, "notes": ["It is in an antiferromagnetic supercell of 56 atoms that repeats every 11.3 Å.", "In the compound the chemical potential of Gd is at most its element's, and wherever it is lower, the vacancy costs less by as much.", "The remaining notes are on the crystal's structure and ground state.", "r²SCAN can choose the wrong magnetic order in a metal."], "values": {"formation_energy_with_its_atom_put_in_its_element_eV": 3.37, "the_same_with_no_atom_moved_eV": 3.52, "element_as": "ferromagnetic hcp Gd (space group P6_3/mmc)", "change_of_net_moment_muB": 7.1}, "structure": {"origin_choice": 2, "cell": {"a": 5.948, "c": 7.541}, "sites": [["Gd", "2c", 0.75, 0.25, 0], ["Ga", "4g", 0.25, 0.25, 0.1612], ["Ga", "8m", 0.0591, 0.9409, 0.3488]], "relaxed_in": "r²SCAN", "starting_structure": "a calculated one from the Materials Project"}, "ground_state": {"method": "r²SCAN", "program": "dft", "energy_above_hull_meV_per_atom": 0, "magnetic_order": "antiferromagnetic"}, "notes_on_the_results": {"notes": ["Relaxing moves the nearest atoms: 12 Ga by between 0.10 Å inwards and 0.01 Å outwards.", "A learned potential (PET-OMat) gave DFT its first guess, and found no other low minimum by pushing the atoms around this vacancy."]}, "run_times": {"this_property": ["The learned potential PET-OMat, relaxations of a supercell with a vacancy (55 atoms, 1 defect position): 27 s on 16 vCPUs (AMD EPYC).", "r²SCAN relaxation in a fixed cell, 2 runs (16 k-points, spin-polarised): 2.0 min (56 atoms, 6 steps) and 2.3 min (55 atoms, 7 steps) on 16 vCPUs (Intel Xeon).", "r²SCAN single point, 4 runs (spin-polarised): from 33 s (14 atoms, 500 k-points) to 3.3 min (55 atoms, 5×5×5 k-mesh) on 16 vCPUs (Intel Xeon), summing to 7.2 min.", "r²SCAN single point (14 atoms, 64 k-points, spin-polarised): 35 s on 4 vCPUs (Intel Xeon).", "Together these used 3.2 vCPU-hours.", "Its runs, timed or not, include those on the perfect crystal, but not any shared ones behind its element's energy."]}}